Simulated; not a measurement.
{"formula": "TlBa2NpO6", "space_group": "C2/m", "property": "spin–orbit splittings at the band edges", "method": {"name": "r²SCAN with spin–orbit coupling", "program": "dft", "known_error": "In our tests on 11 semiconductors with no atom heavier than tellurium, r²SCAN's split-off energies were typically 5% under the measured ones (in Carrier and Wei, arXiv:cond-mat/0403409), while its gaps are usually too narrow, and its spin splittings have had only one test against measurement (Sakano et al., arXiv:1205.3005)."}, "notes": ["The bands, and so the gap, were made self-consistent with spin–orbit coupling, with no atom moved.", "The crystal has an inversion, which with time reversal keeps every level twofold, so no band's spins are split.", "Coordinates of k are in the reciprocal axes of the conventional cell.", "The remaining notes are on the crystal's structure and ground state.", "Where empty 5f levels set the gap, that in r²SCAN can be far narrower than a hybrid functional's, and we haven't tested it against measurement.", "With spin–orbit coupling a gap in r²SCAN is usually too narrow, so it needn't be nearer the real one than the gap without."], "structure": {"cell": {"a": 10.899, "b": 6.211, "c": 6.478, "beta": 123.06}, "sites": [["Tl", "2a", 0, 0, 0], ["Ba", "4i", 0.2474, 0, 0.7302], ["Np", "2d", 0, 0.5, 0.5], ["O", "4i", 0.3016, 0, 0.1839], ["O", "8j", 0.0723, 0.2748, 0.3653]], "relaxed_in": "r²SCAN", "starting_structure": "a calculated one from the Alexandria database"}, "values": {"r²SCAN_gap_without_the_coupling_eV": 0.73, "r²SCAN_gap_with_the_coupling_eV": 0.6, "valence_top_at": "near k = (0.69, 0, −0.42)", "conduction_bottom_at": "zone-boundary point k = (1, 0, 0)", "valence_spin_splitting_meV": 0, "valence_spin_splitting_coefficient_α_eV_Å": 0, "conduction_spin_splitting_meV": 0, "conduction_spin_splitting_coefficient_α_eV_Å": 0}, "ground_state": {"method": "r²SCAN", "program": "dft", "energy_above_hull_meV_per_atom": 84, "magnetic_order": "none"}, "notes_on_the_results": {"notes": ["Without the coupling, neither edge is a threefold level that lies clear of the other bands, so no split-off energy is given."]}, "run_times": {"this_property": ["r²SCAN+SOC single point with band energies (10 atoms, 96 k-points, with a search for the band edges over many further k-points): 2.2 min on 16 vCPUs (Intel Xeon)."]}}